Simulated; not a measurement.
{"film": "amorphous In–Ga–Zn oxide (In:Ga:Zn = 3:1:1)", "defect": "one added F", "series": "Added F atoms in amorphous In–Ga–Zn oxide (In:Ga:Zn = 3:1:1), from site to site", "method": "Plane-wave PAW DFT in our DFT code, at the one k-point (¼, ¼, ¼) and at the film's own fixed lattice. r²SCAN found the structures, with the middle of a smooth cutoff at 330 eV in the searches and then at 540 eV. HSE06, DD-PBE0 and HISS are single points at those structures, at 510 eV. DD-PBE0 has 1/ε∞ = 0.26 of exact exchange, by the film's calculated ε∞, and HISS is a double range-separated hybrid. An even number of electrons was relaxed without spin, and then tested for a lower magnetic state in r²SCAN, but not in the hybrids. \"HSE06, relaxed\" is no single point, but has each structure converged again in HSE06. At each charge DFT relaxed starting structures about the site. Where a first round of those gave a form of the wanted sort, with an even number of electrons, a learned potential proposed more. The lowest form of that sort was taken, which needn't be the lowest in the cell. Where hops were searched, it then settled, step by step, into any lower minimum that it reaches with its charge kept, either over less than 0.2 eV or, if that minimum is no hop away, by a way no higher than its lowest hop. The film wasn't annealed about it. Only the ion F⁻ was searched, between the film's atoms or in the place of an O that it pushes out. The first starts lay within about 3.5 Å of the chosen O, and were followed wherever they relaxed to. A formation energy has the Fermi level at the same method's conduction edge, counts F from ½F₂ at rest, and has Kumagai and Oba's correction for a charge's images. The edges are from a 2×2×2 mesh through Γ. Electrons that spread over more than a quarter of the atoms are the band's, and give no value. Atoms' charges and spins, lengths and harmonic wavenumbers are r²SCAN's, the last with all but the defect's own atoms held. A free energy adds the ideal gases, those atoms' modes and an O₂'s spin states, less the chosen O's three modes for each O of the film that those atoms include or replace, and no other change in the film's vibrations or edges. To see whether the glass itself had relaxed, each of r²SCAN's forms was undone and relaxed, which can miss a gain. A form one hop away wasn't, and may include one. It's the end of a hop that was recorded, and others may end lower. In, Ga and Zn count as bonded to O, F or N within 2.65, 2.35 and 2.5 Å, and to Cl within 0.35 more. Two anions are bonded within 2.1 Å, or 2.3 with Cl. A metal's count of O leaves out an added O₂. Its bond to O is broken or made if it passes that length by 0.15 Å on both sides. Coordinates are in Å from the middle of the defect's anions, or from the O that has most of a lone hole, as are a form's distances to the chosen site and to other forms. The film's change leaves out any atom that is added or taken out, with its bonds.", "film's_making": "The film is modelled by 8 cubic, periodic and stoichiometric cells of 168 atoms, with no surface and no hydrogen of their own. A learned potential cooled each from a melt, at 10 K/ps from 1,900 to 700 K, at no pressure. r²SCAN relaxed the cells to zero pressure, though a cube keeps a shear stress of about 1 GPa, and aged them: it put a vacancy (neutral, and +2) or a proton at each O, or a hydride beside each metal atom, relaxed, undid that and relaxed again, and kept any form that was over 0.04 eV lower with no O–O or metal–metal bond. A wider search can still find lower ones. A sputtered or ALD film isn't made so, and its structure may differ.", "known_errors": "At 30 sites of ten such defects in three compositions, r²SCAN's search was repeated with up to twice the starts and other random shakes. Of their 55 forms, 51 kept their energy within 0.05 eV. The other four differed by 0.3 to 0.5 eV (20 to 35% of r²SCAN's mean gap), two each way, so a search can miss a lower form. In cells four times as large, relaxed again in r²SCAN at the lower cutoff and with no new search, 55 formation energies moved by 0.13 eV, and 39 levels by 0.12 (root mean squares; both about 9% of that gap). Those of charged added O, of two holes and of two trapped electrons moved by up to 0.5. At the same structures, 16 r²SCAN levels differed in VASP by 0.04 eV, and 47 formation energies by 0.08 (root mean squares; 3 and 6% of that gap).", "lab_check": "No energy or level of this defect in an amorphous film was compared with a measurement, so those and their trends with composition are unchecked. In crystals, the enthalpies of making ZnF₂ and GaF₃ from their metals' oxides and F₂, with O₂ given off, were compared with measured ones, at 298 K and with r²SCAN's harmonic modes. HSE06's were 2.5% off (0.05 eV for each F; a root mean square), within our bar of 0.2 eV, r²SCAN's and DD-PBE0's 3%, and HISS's 6%. HSE06's gap of amorphous InGaZnO₄ is 21% under measured ones, and DD-PBE0's and HISS's are 8 to 9% over.", "cell": {"atoms": "In42 Ga14 Zn14 O98", "side_Å": 12.97, "film's_density_g/cm³": 6.27}, "site": "cell 8, site 148, an O that was chosen at random, apart from its cell's others", "cell's_gap_eV": {"r²SCAN": 0.95, "HSE06": 2.0, "DD-PBE0": 2.79, "HISS": 2.9, "HSE06, relaxed": 2.06}, "calculated_static_permittivity_in_the_correction": 13.9, "charges": [{"charge": "−1", "starting_structures": "45", "it_is": "a fluoride ion", "its_anions": [{"atom": "F", "its_metals_(and_how_many_O_each_has)": "In at 2.24 Å (4 O), In at 2.34 Å (5 O), In at 2.47 Å (6 O)", "Bader_charge_e": -0.81}], "from_the_chosen_site_Å": 5.98, "film's_change": {"furthest_move": "Zn by 1.10 Å", "move_over_0.5_Å": "1 Zn, 3 O and 1 In", "bonds_broken": "1 In–O and 1 Zn–O", "bonds_made": "2 In–O and 2 Zn–O"}, "atoms_within_3.5_Å_xyz": "F 0.00 0.00 0.00; In -0.71 2.03 -0.62; In 1.59 -0.41 -1.67; In 1.00 -1.93 1.17; O 0.59 1.44 -2.08; O 0.47 -2.34 -1.11; O 0.35 -0.35 2.66; O 2.59 -1.13 0.06; O -2.62 1.40 -0.45; O 0.30 2.82 1.03; In 0.56 1.67 2.76; O -2.94 -1.24 0.73; O -2.13 0.97 2.45; In -1.17 -2.07 -2.45; Ga -3.22 0.57 1.03; O -0.92 -2.76 1.85", "its_own_atoms'_wavenumbers_cm⁻¹": [314, 261, 166], "formation_energy_eV": {"r²SCAN": -3.1, "HSE06": -3.02, "DD-PBE0": -3.39, "HISS": -3.71, "HSE06, relaxed": -3.05}, "of_which_the_images'_correction_in_r²SCAN_eV": 0.06, "to_add_for_a_free_energy_eV": {"against": "1 bar of F₂", "100 °C": 0.31}}], "repeats": [{"method": "r²SCAN in VASP 6.6.1, with its usual PAW potentials (In_d, Ga_d, Zn, O and F), at 600 eV and at the same k-point and structures. Where a filled level lies within 0.5 eV of the conduction edge, the lower of a singlet and a triplet is taken. A charged cell's PBEsol start warns of BRMIX, as it begins from neutral atoms. The gases, the alignment, the gap and the edge are VASP's own, the last two from a run at Γ alone.", "cell's_gap_eV": 0.92, "formation_energy_by_charge_eV": {"−1": -3.09}}], "notes": ["At charge −1, this is the form into which it settled while its hops were searched, 0.05 eV under the first search's lowest in r²SCAN."], "note_on_the_runs": "A run of rough relaxations has up to four, with the time of all and the steps of the longest.", "run_times": ["rough r²SCAN relaxations of a search, in our DFT code, 14 runs (168 to 169 atoms): 68 to 1,268 s each on 4 vCPUs (AMD EPYC, Intel Xeon).", "relaxations with a learned potential, and not DFT (169 atoms): 7 s on one shared H100.", "r²SCAN relaxation and single point, in our DFT code, 4 runs (168 to 169 atoms): 289 to 405 s each on 8 vCPUs (AMD EPYC, Intel Xeon).", "single points in HSE06, DD-PBE0, HISS, with the search for lower states, in our DFT code (169 atoms): 74 s on one H100.", "HSE06 relaxation and single point, in our DFT code, 2 runs (169 atoms): 23 to 37 s each on one H100.", "r²SCAN force constants by finite differences, in our DFT code, 3 runs (168 to 169 atoms): 227 to 660 s each on 8 vCPUs (AMD EPYC, Intel Xeon).", "the molecule F₂ in each method, with its modes, in our DFT code (2 atoms): 148 s on 8 vCPUs (AMD EPYC).", "single points in HSE06, DD-PBE0, HISS, with the search for lower states, in our DFT code (169 atoms): 2,357 s on 16 vCPUs (Intel Xeon).", "rough r²SCAN relaxations of a search, in our DFT code (168 atoms): 62 s on 8 vCPUs (AMD EPYC).", "single points in HSE06, DD-PBE0, HISS, with the search for lower states, in our DFT code (168 atoms): 39 s on one H200.", "HSE06 relaxation and single point, in our DFT code (168 atoms): 23 s on one H200.", "single points in r²SCAN, HSE06, DD-PBE0, HISS, with the search for lower states, in our DFT code (168 atoms): 119 s on one H200.", "single points in HSE06, with the search for lower states, in our DFT code (168 atoms): 42 s on one H200."]}